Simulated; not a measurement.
{"formula": "Mg3TeO6", "space_group": "R-3", "property": "point defect", "of": {"defect": "interstitial Mg"}, "method": {"name": "DD-RSH-CAM supercell at one k-point, with the atoms held where r²SCAN left them after a search in PBEsol, and corrected for its size", "program": "VASP 6.6.1, with our DFT code for the band gap and the permittivities, and pydefect 0.10.1 for the correction", "known_error": "This sort of defect wasn't checked systematically, but donors' levels deeper than 0.1 eV were 0.4 eV from measured ones on average, and anion vacancies' 0.2 eV."}, "notes": ["Charges from +2 to 0 were calculated, in a supercell of 80 atoms whose images lie 10.3 Å apart. There, at one mean-value k-point, away from Γ, VASP relaxed seven defect structures with PBEsol, and then, with r²SCAN, the best at each charge that the defect held. A relaxation stops, often at its first step in the second functional, once it is predicted to gain under 4 meV more in the first or 8 meV in the second, and that gain is counted. One that runs out of steps may have up to 50 meV left. The size correction (after Kumagai and Oba) uses a static permittivity of 7.6 to 9.2 by axis.", "VASP then ran DD-RSH-CAM on three of the defect's structures and on the perfect cell, with the atoms held. Those are the states that were stable in r²SCAN or might become so, and the hybrid hasn't tested any other charge. The valence-band top is the perfect cell's highest level, moved by r²SCAN's step from its k-point to the true top, and the gap of 7.2 eV is DD-RSH-CAM's by our DFT code. These values leave out spin–orbit coupling, which hardly changes the ground state's gap. DD-RSH-CAM's share of exact exchange falls from 100% at short range to 32% at long range, which is the inverse of the crystal's electronic permittivity, and is half way between at 0.3 Å.", "Only its likeliest places were calculated, so a lower one may have been missed. Only the nearest neighbours are listed, so longer bonds may be left out.", "The remaining notes are on the crystal's structure and ground state.", "The gap in r²SCAN is typically 20 to 30% too narrow, by our tests."], "caution": "Some of these results are doubtful; see the notes after them.", "structure": {"cell": {"a": 8.6, "c": 10.323}, "sites": [["Mg", "18f", 0.0404, 0.2654, 0.2111], ["Te", "3a", 0, 0, 0], ["Te", "3b", 0, 0, 0.5], ["O", "18f", 0.025, 0.1857, 0.8844], ["O", "18f", 0.0291, 0.2017, 0.4006]], "relaxed_in": "r²SCAN", "starting_structure": "a calculated one from the Materials Project"}, "values": {"host_band_gap_eV": 7.23, "stable_charges": [2, 1, 0], "further_charges_may_be_stable": true, "transition_levels": [{"charges": "+2/+1", "above_valence_band_eV": 5.94, "below_conduction_band_eV": 1.29}, {"charges": "+1/0", "above_valence_band_eV": 6.08, "below_conduction_band_eV": 1.15}]}, "ground_state": {"method": "r²SCAN", "program": "our DFT code", "energy_above_hull_meV_per_atom": 0, "magnetic_order": "none"}, "notes_on_the_results": {"notes": ["As the Fermi level rises through the gap, the defect's charge goes from +2 to +1, then 0. (+2/+1) lies 5.94 eV above the valence-band top and 1.29 eV below the conduction-band bottom. (+1/0) lies 6.08 eV above the valence-band top and 1.15 eV below the conduction-band bottom. No negative state was found to be stable in the gap.", "Counting from the valence-band top, the study from r²SCAN's energies, in HSE06's gap of 5.1 eV, has (+2/+1) at 4.16 eV; (+1/0) at 4.16 eV. That puts (+2/+1) 0.94 eV and (+1/0) 0.94 eV below HSE06's conduction-band bottom.", "At a charge of +2, it has 6 O at 1.99 to 2.08 Å. At a charge of +1, with one unpaired electron and 95% of the atoms' spin on one Te and six O, it has 6 O at 1.99 to 2.09 Å. At a charge of 0, it has 6 O at 2.00 to 2.17 Å.", "No run was made at a negative charge, since the search stops where PBEsol shows no level of the defect's own for more electrons, so such a state isn't ruled out.", "The charge +1 is stable by only 0.07 eV, which is within this method's error, so it may not be stable at all. In our tests on nine oxides of Zn, Cd or main-group metals, DD-RSH-CAM's gap was always wider than the measured one, by 0.7 eV on average. So this gap may be too wide, and levels may lie nearer one edge or both than is given.", "The remaining notes are on the crystal's structure and ground state.", "Learned potentials relaxed some other structures of this formula and put them higher, and DFT didn't calculate them, so one may still be lower."]}, "run_times": {"this_property": ["Our DFT code, r²SCAN DFPT permittivity and Born charges with their ground state (20 atoms, 54 k-points, further k-points of its own for the field's response): 11 s on 16 vCPUs (AMD EPYC).", "Our DFT code, RPA@r²SCAN dielectric matrix at one q-point with its ground state (20 atoms, 4 k-points, 919 empty bands, 150 eV screening cutoff): 11 s on 16 vCPUs (AMD EPYC).", "Our DFT code, DD-RSH-CAM single point (20 atoms, 3×3×3 k-mesh): 16 s on 16 vCPUs (AMD EPYC).", "Our DFT code, DD-RSH-CAM's screened stand-in single point with band energies (20 atoms, 3×3×3 k-mesh, bands at 2 k-points): 50 s on 16 vCPUs (AMD EPYC).", "Our DFT code, r²SCAN single point (20 atoms, 54 k-points): 5 s on 4 vCPUs (AMD EPYC 9R45).", "Our DFT code, HSE06 single point with band energies (20 atoms, 3×3×3 k-mesh, bands at 2 k-points): 34 s on 16 vCPUs (AMD EPYC).", "Our DFT code, r²SCAN single point with band energies (20 atoms, 108 k-points, bands at 4 k-points): 10 s on 4 vCPUs (AMD EPYC).", "Our DFT code, r²SCAN DFPT Γ-point phonons, permittivity and Born charges with their ground state (20 atoms, 54 k-points, further k-points of its own for the field's response): 30 s on 16 vCPUs (AMD EPYC).", "pydefect, finite-size charge corrections, 9 runs: 2 to 4 s each on 4 vCPUs (AMD EPYC), summing to 25 s.", "Its runs, timed or not, include those on the perfect crystal, and the semilocal search for the defect's structures."]}}